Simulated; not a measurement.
{"formula": "Ni3OF5", "space_group": "P1", "property": "effective masses", "method": {"name": "r²SCAN+U without spin–orbit coupling or phonons, as the bare bands' conductivity masses, averaged over each edge's carriers at 300 K", "program": "The DFT code and BoltzTraP2 26.3.1"}, "notes": ["A carrier's mass is the harmonic mean over directions.", "The distance to the next band is the least at one k-point, among the states within 0.1 eV of the edge.", "The moments are held in their order, which a real crystal may have lost at 300 K. Another order, even of nearly the same energy, can halve or double a heavy mass.", "Values are capped at 50 mₑ. A heavier mass is only rough, and the interpolation's noise can make it far too light.", "These masses can depend strongly on the U, and with the same U two codes differed by a quarter in one of our tests. Real carriers in such a crystal may hop as small polarons, which are left out.", "The remaining notes are on the crystal's structure and ground state.", "In our tests on five chlorides and bromides, the gap in r²SCAN with a U was up to 1.5 eV too narrow. We have tested no fluoride, whose gap may be several eV too narrow.", "r²SCAN+U can choose the wrong magnetic order, or give one to a crystal that really has none."], "caution": "Some of these results are doubtful; see the notes after them.", "values": {"electron_mass_mₑ": "over 50", "electron_masses_by_direction_mₑ": {"at 20° from [110]": 49, "at 20° from a": "over 50", "normal to the ab plane": "over 50"}, "electron_density_of_states_mass_mₑ": 19, "effective_density_of_conduction_states_at_300_K_per_cm3": 2.2e+21, "distance_to_the_next_conduction_band_of_its_spin_eV": 0.07, "hole_mass_mₑ": 7.9, "hole_masses_by_direction_mₑ": {"along [1−10]": 3.4, "at 14° from c": 18, "at 20° from [110]": 32}, "hole_density_of_states_mass_mₑ": 9.4, "effective_density_of_valence_states_at_300_K_per_cm3": 7.2e+20, "distance_to_the_next_valence_band_of_its_spin_eV": 0.18}, "structure": {"cell": {"a": 4.652, "b": 5.566, "c": 7.677, "alpha": 86.13, "beta": 90, "gamma": 90.03}, "sites": [["Ni", "1a", 0, 0, 0], ["Ni", "1a", 0, 0.6713, 0.3219], ["Ni", "1a", 0.5037, 0.4959, 0.9886], ["Ni", "1a", 0.512, 0.8402, 0.6576], ["Ni", "1a", 0.5253, 0.1594, 0.3291], ["Ni", "1a", 0.9984, 0.3237, 0.6537], ["O", "1a", 0.7041, 0.1272, 0.558], ["O", "1a", 0.8127, 0.961, 0.2259], ["F", "1a", 0.2026, 0.0323, 0.7651], ["F", "1a", 0.2043, 0.3657, 0.4215], ["F", "1a", 0.2064, 0.6982, 0.091], ["F", "1a", 0.3047, 0.8665, 0.4271], ["F", "1a", 0.3097, 0.5321, 0.7532], ["F", "1a", 0.3148, 0.1966, 0.0964], ["F", "1a", 0.704, 0.7953, 0.8912], ["F", "1a", 0.7044, 0.462, 0.2222], ["F", "1a", 0.8083, 0.6277, 0.5572], ["F", "1a", 0.8119, 0.2981, 0.8909]], "relaxed_in": "r²SCAN+U (U = 2.4 eV on Ni)", "starting_structure": "a calculated one from the Alexandria database"}, "ground_state": {"method": "r²SCAN+U", "program": "dft", "energy_above_hull_meV_per_atom": 68, "magnetic_order": "antiferromagnetic"}, "notes_on_the_results": {"notes": ["Electrons: 48.9 mₑ at 20° from [110], 78 at 20° from a and 340 normal to the ab plane, with a harmonic mean of 83. Their density-of-states mass, with all bands and valleys, is 19.5 mₑ. At the edge's own wavevector, the next band of its spin lies 0.08 eV higher. Among the states within 0.1 eV of the edge, that vertical distance falls to about 0.07 eV.", "The gap of these bands, 1.34 eV, is well under HSE06's, 2.86, but HSE06 can overstate the gaps of such compounds, so either may be the nearer.", "The magnetic cell is twice as large as the crystal's primitive cell. That folds the bands, so the next band can be the same one, brought from another wavevector."], "on_the_method": {"known_error": "We have no test on magnets or on bands as narrow as its electrons' and holes', whose masses depend strongly on the functional and the U, and whose real carriers often hop as small polarons."}}, "run_times": {"this_property": ["r²SCAN+U single point with band energies, 7 runs (36 atoms, 100 k-points, spin-polarised): from 3.2 min (bands at 151 k-points) to 4.5 min (bands at 160 k-points) on 16 vCPUs (AMD EPYC), summing to 27 min.", "BoltzTraP2, band interpolation and Boltzmann transport (36 atoms, 12 bands, 335 irreducible k-points): 5 s on 4 vCPUs (AMD EPYC).", "Together these used 7.1 vCPU-hours."]}}